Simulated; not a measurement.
{"formula": "LaSiO3F", "space_group": "P-62c", "property": "surface energy and band edges", "of": {"face": "(1 0 -1 0)", "termination": "2 O, with 2 La at 0.25 Å beneath it as cut"}, "method": {"name": "r²SCAN on a slab, with HSE06 for the band edges that are marked so", "program": "dft", "known_error": "In our tests on ten faces, ionisation energies were on average 0.4 eV off in HSE06 and 0.8 in r²SCAN, and up to 1.1 and 1.7 too low (MgO), and seven faces' affinities 0.3 and 0.4 eV off on average, and up to 0.9 and 1.2; the surface energy is untested."}, "notes": ["The band edges are the crystal's own, and leave out the face's states in the gap.", "The cut breaks 10.4 La–O (2.48 Å) and 5.2 La–F (2.43 Å) bonds per nm², for the two new faces together.", "The slab is bare and stoichiometric. A learned potential (PET-OMat) chose its cut and starting positions, from which r²SCAN relaxed it, with its middle held. A reconstruction may have been missed.", "The remaining notes are on the crystal's structure and ground state.", "The gap in r²SCAN is typically 20 to 30% too narrow, by our tests."], "caution": "Some of these results are doubtful; see the notes after them.", "values": {"surface_energy_J_per_m2": 0.97, "ionisation_energy_eV": 6.17, "electron_affinity_eV": 0.67, "ionisation_energy_hse06_eV": 6.93, "electron_affinity_hse06_eV": -0.4, "gap_at_face_eV": 4.69, "filled_surface_states_above_valence_top_eV": 0.11, "empty_surface_states_below_conduction_bottom_eV": 0.71, "tensile_surface_stress_averaged_over_directions_N_per_m": -0.4, "outer_atoms_move_out_from_slab_middle_A": {"O": -0.06}}, "structure": {"cell": {"a": 7.082, "c": 10.892}, "sites": [["La", "6g", 0.3558, 0, 0], ["Si", "6h", 0.0468, 0.7751, 0.25], ["O", "6h", 0.2351, 0.0414, 0.25], ["O", "12i", 0.0772, 0.6815, 0.1232], ["F", "2a", 0, 0, 0], ["F", "4f", "1/3", "2/3", 0.5749]], "relaxed_in": "r²SCAN", "starting_structure": "a measured one from the Crystallography Open Database", "slab": {"atoms": 108, "thickness_A": 18.4, "surface_cell": {"a": 7.08, "b": 10.89, "gamma": 90.0}}}, "ground_state": {"method": "r²SCAN", "program": "dft", "energy_above_hull_meV_per_atom": 0, "magnetic_order": "none"}, "notes_on_the_results": {"notes": ["The lowest of the face's empty states lies only 1.37 eV under the vacuum level, and so may reach well outside the face.", "The surface stress isn't converged with thickness: a thinner slab gives -0.8 N/m."]}, "run_times": {"this_property": ["The learned potential PET-OMat, first guess at the structure, which DFT may not use (36 atoms): 10 s on 4 vCPUs (Intel Xeon).", "The learned potential PET-OMat, screening and relaxations of candidate slabs, 6 runs: from 17 s (at most 128 atoms) to 13 min (at most 200 atoms, 7 faces) on 16 vCPUs, summing to 32 min.", "r²SCAN relaxation in a fixed cell (72 atoms, 6 k-points, cell with vacuum, 7 steps): 3.2 min on 4 vCPUs (Intel Xeon 6975P-C).", "r²SCAN relaxation in a fixed cell (144 atoms, 4 k-points, cell with vacuum, 7 steps): 9 s on one H100 GPU.", "r²SCAN single point, 4 runs: from 22 s (36 atoms, 24 k-points) to 2.0 min (36 atoms, 36 k-points) on 4 vCPUs (AMD EPYC), summing to 3.5 min.", "r²SCAN single point (144 atoms, 4 k-points, cell with vacuum): 64 s on 16 vCPUs (AMD EPYC).", "r²SCAN relaxation in a fixed cell, 4 runs (cell with vacuum): from 63 s (108 atoms, 6 k-points, 8 steps) to 4.5 min (216 atoms, 4 k-points, 7 steps) on 16 vCPUs (AMD EPYC), summing to 9.8 min.", "r²SCAN single point, 18 runs: from 17 s (108 atoms, 2 k-points, cell with vacuum) to 13 min (180 atoms, 32 k-points, cell with vacuum) on 16 vCPUs (AMD EPYC), summing to 64 min.", "r²SCAN single point (36 atoms, 30 k-points): 45 s on 4 vCPUs (AMD EPYC).", "r²SCAN single point with band energies, 3 runs (cell with vacuum): from 97 s (108 atoms, 6 k-points, bands at 14 k-points) to 7.8 min (216 atoms, 4 k-points, bands at 12 k-points) on 16 vCPUs (AMD EPYC), summing to 15 min.", "r²SCAN single point with band energies (36 atoms, 18 k-points, bands at 1 k-point): 15 s on 4 vCPUs (AMD EPYC).", "HSE06 single point (36 atoms, 18 k-points): 26 s on 16 vCPUs (AMD EPYC).", "HSE06 single point, 2 runs (cell with vacuum): 85 s (72 atoms, 4 k-points) and 87 s (108 atoms, 2 k-points) on 16 vCPUs (AMD EPYC).", "Together these used 34 vCPU-hours and 9 s of an H100.", "These runs were for 7 cuts of its faces together."]}}